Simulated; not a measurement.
{"formula": "Sr3Ag2Au3", "space_group": "Cmcm", "property": "Mössbauer parameters", "of": {"nucleus": "197Au"}, "method": {"name": "r²SCAN", "program": "dft", "known_error": "Those of linear gold(I) were 11 to 38% too small, and those of square-planar gold(III) up to 1.9 mm/s off, most of all where the measured one is near zero."}, "notes": ["Spin–orbit coupling is left out, which can move the gradients at and beside Au. In our tests it moved some heavy elements' by next to nothing, and Bi's in Bi₂Se₃ by over half.", "Where the asymmetry is near 1, the signs and Vzz's axis say little.", "The line was fitted to shifts from −1.47 to +2.45 mm/s, so one outside that range may be further off."], "values": {"sites": {"Au1": {"isomer_shift_mm_per_s": null, "quadrupole_splitting_mm_per_s": -1.39, "Vzz_1e21_V_per_m2": -11.8, "asymmetry": 0.85, "Vzz_axis": "along c"}, "Au2": {"isomer_shift_mm_per_s": null, "quadrupole_splitting_mm_per_s": 2.12, "Vzz_1e21_V_per_m2": 19.1, "asymmetry": 0.52, "Vzz_axis": "at 83° to its shortest bond (to Ag)"}}}, "structure": {"cell": {"a": 4.678, "b": 11.422, "c": 15.757}, "sites": [["Sr", "4c", 0, 0.1319, 0.25], ["Sr", "8f", 0, 0.4098, 0.1023], ["Ag", "8f", 0, 0.2898, 0.6006], ["Au", "4c", 0, 0.8451, 0.25], ["Au", "8f", 0, 0.1088, 0.0423]], "relaxed_in": "r²SCAN", "starting_structure": "a calculated one from the Alexandria database"}, "ground_state": {"method": "r²SCAN", "program": "dft", "energy_above_hull_meV_per_atom": 18, "magnetic_order": "none"}, "notes_on_the_results": {"notes": ["The parameters are for atoms at rest. Velocities are for the γ ray of 77.3 keV. The splitting has the sign of eQVzz, for the ground level's tabulated quadrupole moment Q of +547 mb (Stone, IAEA, INDC(NDS)-0833, 2021). A site's number counts its element's sites in the structure's order.", "At Au1 the isomer shift comes out as +6.04 mm/s.", "At Au2 the isomer shift comes out as +5.31 mm/s.", "By Löwdin's projections in the DFT code, Au1's d orbitals hold 9.72 electrons, and dxy + dx²−y² − (dxz + dyz)/2 − dz² is 0.00, with z along the axis of Vzz; Au2's d orbitals hold 9.74 electrons, and dxy + dx²−y² − (dxz + dyz)/2 − dz² is 0.00, with z along the axis of Vzz. These counts move charge from anions to cations, so they compare only between sites with like neighbours, and to about 0.03 electron. A positive imbalance makes Vzz more positive, but uneven p orbitals, which aren't counted, often outweigh it.", "The isomer shift is against a source in Pt, from the density at the nucleus by a straight line that is fitted to the measured shifts of 12 sites. It misses those by nearly a fifth of their range, so the shift isn't given as a value."]}, "run_times": {"this_property": ["r²SCAN single point with electric field gradients (16 atoms, 480 k-points): 4.3 min on 4 vCPUs (Intel Xeon).", "r²SCAN single point with electric field gradients on a coarser k-mesh as a check (16 atoms, 288 k-points): 2.2 min on 4 vCPUs (Intel Xeon).", "r²SCAN single point (16 atoms, 288 k-points): 28 s on 16 vCPUs (AMD EPYC).", "Together these used 34 vCPU-minutes."]}}